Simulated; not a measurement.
{"material": "amorphous SiO₂/largely crystalline HfO₂ with an oxide layer of 75% Nb and 25% Th", "family": "dipole layers between amorphous silica and largely crystalline hafnia", "design": {"dopant": "Nb", "codopant": "Th", "share": 25}, "added_cations_1e14_per_cm2": {"Nb": 5.44, "Th": 1.81}, "method": "Learned potentials made this structure. NEP89 quenched the two films, and PET-MAD relaxed them, and then, with every mass set to 25 u, melted the middle of the stack at 5000 K, held it at 3200 K for 4.5 ps, cooled it to 1400 K in 9 ps and then to 100 K, and relaxed it. r²SCAN at 500 eV (PAW, Γ point, dipole correction) then relaxed it for up to 12 steps, towards 0.12 eV/Å. Atoms tagged 0 stayed where the potentials put them, and those tagged 2 moved as one body. The undoped stacks' and crystalline oxides' values were calculated beforehand in the DFT code, with the same PAW files. A threshold shift is the vacuum step of a blank, which is the same stack with a layer of HfO₂, less this stack's.", "check_against_measurements": "This method missed its check: for six elements, differences between mean shifts were 0.32 V off, where 0.25 was allowed and predicting no change gives 0.44. That supports a large change's direction, and not its size. The other quantities are unchecked. No measured shift was compared for Nb. No measured shift was compared for Th.", "limits": "There is no silicon channel, gate metal or fixed charge, and the layer was put at the interface by hand. The potentials have no explicit long-range electrostatics. PET-MAD's energies favour large dipoles more than r²SCAN's do, so it probably exaggerates differences between layers. The slab's free faces can set its gap. The melt's height is fixed by an assumed volume for each oxide, which the added thickness mostly repeats.", "note": "This is one small glass. Its step scatters from glass to glass by 0.6 to 1.2 V, depending on the layer, so only the mean of many is a prediction. A state's shares are as the DFT code divides it among the atoms, and another division would give other shares.", "zero_of_the_shifts": "The blank only adds HfO₂ to HfO₂, which should shift nothing, yet its vacuum step lies 0.26 ± 0.05 V from that of the stack with no layer, for an unknown cause. So the zero of these shifts is unsure by about that much, and those from the blank were mostly more negative than the measured ones. This layer's mean shift is negative from the blank and positive from the stack with no layer, so the calculation doesn't show which way it moves a threshold.", "threshold_shift_of_all_cells_V": {"mean": -0.131, "standard_error": 0.058, "cells": 126, "mean_from_the_stack_with_no_layer": 0.15}, "r2SCAN": {"vacuum_step_hafnia_less_silica_eV": -0.811, "slab_gap_eV": 3.198, "highest_filled_state_shares": {"O": 0.94, "Si": 0.0, "Hf": 0.04, "Nb": 0.01, "Th": 0.02}, "lowest_empty_state_shares": {"O": 0.31, "Si": 0.02, "Hf": 0.0, "Nb": 0.66, "Th": 0.0}, "threshold_shift_V": -0.781, "largest_force_left_eV_per_angstrom": 0.068, "dopants": {"Nb": {"effective_coordination_number": 4.76, "oxygen_bond_angstrom": 1.922, "share_of_its_oxygens_on_Si": 0.14, "share_of_its_oxygens_on_Hf": 0.57}, "Th": {"effective_coordination_number": 4.71, "oxygen_bond_angstrom": 2.288, "share_of_its_oxygens_on_Si": 0.09, "share_of_its_oxygens_on_Hf": 0.45}}, "Si_O_Si_bridges": 46, "oxygens_on_one_Si": 4, "O_O_bonds": 0}, "structure_from_the_learned_potentials": {"cell_angstrom": [10.5, 10.5, 30.0], "elements": "O O O Si O Si O Si O O O Si Si O Si O Si O O Si O O O Si Si O O O Si Si O Si O Si O Si O Si O Si O O Si O Si O O O O Si O O O O O O O O O O Si O Si O Si O O O O O Si O O O O O Hf O Hf Hf Hf Hf O O O O Hf O O Hf O O Hf O O Hf O O Hf O O O Hf O O O O Hf O Hf Hf O O O Hf O Hf O Hf O Hf O O Hf O O O O O O O O O O Hf Hf O Hf O Hf O O Hf O Nb O O O Nb Nb O O O O Nb Th O O O O O O O Th O O O Nb Nb O O", "tags": "000101100101110000010110110111000110101010011011010010101100001101010001111121112211212122222212221121112121221222111212111222212112112122122112111111111111111111111111111", "positions_angstrom": [[5.747, 2.725, 7.772], [1.735, 3.892, 5.803], [0.318, 4.396, 7.95], [6.314, 3.016, 9.218], [6.294, 5.914, 7.632], [5.147, 3.69, 11.83], [2.137, 4.528, 10.118], [0.259, 4.372, 6.322], [9.318, 0.576, 5.542], [6.066, 4.983, 12.26], [5.131, 6.697, 5.536], [0.197, 0.877, 11.673], [0.688, 4.914, 9.447], [0.078, 2.392, 12.244], [8.843, 1.992, 6.202], [10.344, 5.91, 5.919], [7.461, 5.685, 8.734], [9.013, 8.357, 6.182], [1.593, 8.544, 7.906], [6.678, 9.002, 11.16], [6.5, 4.325, 5.581], [5.614, 9.041, 9.928], [1.724, 0.472, 12.048], [5.953, 2.95, 6.183], [1.43, 8.056, 9.437], [7.803, 1.095, 15.668], [3.918, 0.04, 8.768], [10.026, 4.251, 10.402], [9.673, 8.703, 11.462], [4.2, 8.953, 9.13], [9.634, 3.344, 5.712], [9.035, 6.769, 6.384], [1.346, 0.962, 8.574], [2.922, 5.187, 11.395], [5.682, 2.261, 12.348], [6.416, 5.857, 6.003], [0.361, 8.85, 10.361], [2.049, 9.017, 6.423], [6.728, 1.61, 9.906], [10.226, 0.905, 8.605], [6.857, 6.333, 10.095], [4.352, 7.884, 7.875], [3.193, 3.701, 6.531], [0.841, 6.541, 9.436], [5.799, 6.32, 11.35], [0.735, 9.336, 5.566], [2.927, 8.392, 10.018], [4.187, 6.175, 10.991], [9.304, 1.963, 7.771], [6.894, 1.53, 11.523], [8.743, 6.346, 7.956], [9.842, 10.011, 7.878], [9.896, 7.45, 12.436], [4.4, 3.028, 5.618], [8.224, 8.7, 10.736], [3.531, 5.275, 7.012], [5.188, 3.655, 10.191], [3.609, 3.966, 12.241], [7.236, 1.981, 5.867], [2.794, 10.474, 6.53], [9.833, 9.723, 6.278], [7.792, 6.409, 5.428], [9.471, 3.494, 11.761], [8.145, 2.547, 11.766], [3.943, 6.858, 6.638], [9.982, 0.983, 10.2], [7.516, 4.09, 9.051], [9.783, 10.139, 12.359], [2.828, 7.73, 5.825], [3.059, 2.506, 7.654], [2.815, 0.906, 7.883], [6.821, 10.458, 11.923], [2.272, 5.458, 20.398], [1.296, 9.308, 14.581], [0.743, 4.316, 14.481], [9.243, 5.464, 20.651], [0.522, 5.614, 24.142], [9.296, 4.716, 12.806], [6.715, 1.629, 17.142], [0.559, 1.441, 20.478], [2.273, 8.278, 23.037], [7.521, 5.614, 24.142], [5.766, 0.167, 20.721], [1.827, 5.924, 12.363], [7.522, 6.867, 22.558], [5.699, 8.923, 17.349], [9.271, 8.278, 23.04], [5.71, 2.813, 20.637], [7.52, 4.143, 22.754], [5.768, 3.027, 23.044], [0.52, 9.393, 22.754], [9.27, 4.466, 24.569], [7.523, 0.362, 24.148], [7.519, 1.616, 22.566], [5.016, 0.73, 16.353], [0.521, 0.361, 24.148], [5.776, 9.715, 24.569], [2.271, 4.464, 24.571], [7.494, 1.342, 20.426], [7.529, 8.27, 19.133], [7.524, 9.395, 22.75], [5.754, 8.025, 20.88], [9.347, 3.992, 19.142], [9.391, 9.286, 17.014], [5.766, 1.659, 24.52], [2.378, 5.625, 17.195], [2.27, 6.907, 24.509], [0.532, 6.572, 20.383], [5.771, 6.909, 24.511], [4.02, 5.614, 24.14], [3.913, 1.457, 20.461], [4.018, 4.141, 22.751], [9.269, 9.713, 24.572], [9.273, 1.657, 24.52], [2.197, 4.222, 18.649], [7.001, 0.267, 18.607], [3.17, 1.117, 17.097], [2.269, 1.654, 24.522], [9.498, 9.221, 19.027], [5.769, 4.468, 24.566], [2.328, 9.319, 19.352], [7.647, 2.664, 18.844], [10.384, 1.366, 15.048], [2.269, 3.024, 23.046], [0.521, 6.866, 22.556], [4.021, 6.867, 22.556], [2.274, 9.712, 24.567], [4.017, 7.977, 19.058], [9.274, 6.907, 24.514], [0.639, 0.008, 19.008], [9.214, 2.738, 20.898], [0.521, 1.614, 22.564], [2.299, 2.716, 20.976], [2.238, 7.958, 20.928], [9.269, 3.026, 23.045], [4.029, 6.51, 20.457], [4.018, 1.615, 22.564], [5.774, 8.278, 23.037], [0.729, 7.959, 18.79], [4.023, 0.361, 24.147], [4.026, 9.394, 22.753], [9.419, 7.994, 20.8], [7.588, 6.675, 20.441], [0.521, 4.141, 22.754], [0.218, 5.89, 13.422], [5.73, 3.384, 17.382], [6.12, 7.75, 12.069], [4.149, 9.88, 13.923], [5.245, 9.193, 15.557], [5.733, 9.235, 19.276], [4.073, 0.026, 18.913], [6.895, 8.972, 14.809], [2.65, 1.332, 15.077], [1.84, 2.844, 16.892], [0.33, 3.006, 15.789], [1.966, 7.524, 16.407], [9.128, 0.217, 20.397], [9.524, 3.556, 16.936], [0.542, 2.843, 19.098], [0.233, 6.867, 14.955], [4.042, 7.764, 15.526], [5.87, 5.535, 20.688], [7.498, 5.243, 18.818], [9.086, 9.96, 15.044], [3.45, 2.413, 18.689], [4.233, 4.954, 18.969], [2.326, 0.209, 20.814], [5.948, 4.138, 19.11], [2.434, 0.023, 13.832], [2.428, 9.722, 17.191], [0.344, 5.303, 18.758]]}, "structure_after_r2SCAN": {"cell_angstrom": [10.5, 10.5, 30.0], "elements": "O O O Si O Si O Si O O O Si Si O Si O Si O O Si O O O Si Si O O O Si Si O Si O Si O Si O Si O Si O O Si O Si O O O O Si O O O O O O O O O O Si O Si O Si O O O O O Si O O O O O Hf O Hf Hf Hf Hf O O O O Hf O O Hf O O Hf O O Hf O O Hf O O O Hf O O O O Hf O Hf Hf O O O Hf O Hf O Hf O Hf O O Hf O O O O O O O O O O Hf Hf O Hf O Hf O O Hf O Nb O O O Nb Nb O O O O Nb Th O O O O O O O Th O O O Nb Nb O O", "tags": "000101100101110000010110110111000110101010011011010010101100001101010001111121112211212122222212221121112121221222111212111222212112112122122112111111111111111111111111111", "positions_angstrom": [[5.747, 2.725, 7.772], [1.735, 3.892, 5.803], [0.318, 4.396, 7.95], [6.317, 3.02, 9.219], [6.294, 5.914, 7.632], [5.166, 3.723, 11.825], [2.181, 4.543, 10.066], [0.259, 4.372, 6.322], [9.318, 0.576, 5.542], [6.096, 5.008, 12.241], [5.131, 6.697, 5.536], [0.304, 0.93, 11.61], [0.714, 4.924, 9.437], [0.142, 2.43, 12.203], [8.843, 1.992, 6.202], [10.344, 5.91, 5.919], [7.461, 5.685, 8.734], [9.013, 8.357, 6.182], [1.593, 8.544, 7.906], [6.704, 9.038, 11.157], [6.5, 4.325, 5.581], [5.637, 9.063, 9.919], [1.849, 0.531, 11.861], [5.953, 2.95, 6.183], [1.453, 8.052, 9.431], [8.274, 1.083, 15.362], [3.918, 0.04, 8.768], [10.056, 4.292, 10.408], [9.711, 8.739, 11.43], [4.219, 8.957, 9.129], [9.634, 3.344, 5.712], [9.035, 6.769, 6.384], [1.346, 0.962, 8.574], [2.971, 5.232, 11.33], [5.712, 2.297, 12.343], [6.416, 5.857, 6.003], [0.376, 8.863, 10.316], [2.049, 9.017, 6.423], [6.763, 1.632, 9.908], [10.226, 0.905, 8.605], [6.902, 6.357, 10.089], [4.352, 7.884, 7.875], [3.193, 3.701, 6.531], [0.852, 6.548, 9.409], [5.84, 6.345, 11.336], [0.735, 9.336, 5.566], [2.947, 8.387, 10.012], [4.248, 6.195, 10.919], [9.304, 1.963, 7.771], [6.934, 1.569, 11.527], [8.743, 6.346, 7.956], [9.842, 10.011, 7.878], [9.922, 7.541, 12.467], [4.4, 3.028, 5.618], [8.253, 8.745, 10.727], [3.531, 5.275, 7.012], [5.191, 3.657, 10.184], [3.627, 4.023, 12.216], [7.236, 1.981, 5.867], [2.794, 10.474, 6.53], [9.833, 9.723, 6.278], [7.792, 6.409, 5.428], [9.514, 3.528, 11.77], [8.181, 2.589, 11.776], [3.943, 6.858, 6.638], [9.991, 1.021, 10.186], [7.516, 4.09, 9.051], [9.902, 10.185, 12.298], [2.828, 7.73, 5.825], [3.059, 2.506, 7.654], [2.815, 0.906, 7.883], [6.861, 10.497, 11.9], [2.809, 5.479, 20.049], [1.707, 9.228, 14.317], [1.044, 4.331, 14.209], [9.787, 5.484, 20.325], [1.073, 5.631, 23.804], [9.363, 4.744, 12.828], [7.188, 1.668, 16.803], [1.103, 1.476, 20.147], [2.824, 8.296, 22.7], [8.072, 5.632, 23.804], [6.315, 0.175, 20.401], [1.885, 6.058, 12.223], [8.074, 6.884, 22.221], [6.207, 8.966, 17.007], [9.822, 8.295, 22.703], [6.249, 2.84, 20.294], [8.071, 4.16, 22.417], [6.32, 3.044, 22.707], [1.072, 9.41, 22.417], [9.821, 4.484, 24.232], [8.074, 0.38, 23.81], [8.07, 1.633, 22.229], [5.477, 0.77, 15.993], [1.072, 0.379, 23.811], [6.327, 9.732, 24.232], [2.822, 4.482, 24.234], [8.023, 1.377, 20.088], [8.061, 8.32, 18.819], [8.075, 9.413, 22.413], [6.293, 8.039, 20.548], [9.883, 4.016, 18.812], [9.956, 9.213, 16.76], [6.317, 1.676, 24.183], [2.916, 5.632, 16.828], [2.821, 6.924, 24.172], [1.08, 6.576, 20.053], [6.322, 6.927, 24.174], [4.571, 5.632, 23.803], [4.456, 1.499, 20.124], [4.569, 4.158, 22.414], [9.82, 9.731, 24.235], [9.824, 1.674, 24.183], [2.741, 4.266, 18.282], [7.489, 0.324, 18.265], [3.655, 1.14, 16.772], [2.82, 1.672, 24.185], [10.063, 9.238, 18.741], [6.32, 4.486, 24.229], [2.893, 9.349, 19.051], [8.162, 2.706, 18.511], [10.854, 1.252, 14.799], [2.82, 3.041, 22.709], [1.072, 6.883, 22.219], [4.573, 6.884, 22.219], [2.825, 9.73, 24.23], [4.572, 8.008, 18.737], [9.825, 6.925, 24.176], [1.196, 0.034, 18.695], [9.753, 2.762, 20.556], [1.072, 1.632, 22.227], [2.851, 2.742, 20.64], [2.793, 7.973, 20.598], [9.82, 3.044, 22.708], [4.579, 6.528, 20.126], [4.569, 1.633, 22.227], [6.325, 8.296, 22.7], [1.31, 7.975, 18.468], [4.574, 0.379, 23.81], [4.577, 9.412, 22.416], [9.974, 8.012, 20.466], [8.129, 6.697, 20.104], [1.072, 4.159, 22.417], [0.33, 5.919, 13.355], [6.246, 3.444, 17.04], [6.153, 7.776, 12.049], [4.479, 9.887, 13.573], [5.655, 9.218, 15.246], [6.269, 9.264, 18.946], [4.611, 0.058, 18.592], [7.29, 8.968, 14.469], [3.04, 1.321, 14.777], [2.32, 2.867, 16.559], [0.797, 2.925, 15.474], [2.364, 7.556, 16.151], [9.655, 0.256, 20.047], [10.015, 3.48, 16.627], [1.089, 2.887, 18.783], [0.427, 6.858, 14.891], [4.451, 7.811, 15.229], [6.426, 5.556, 20.354], [8.043, 5.29, 18.474], [9.504, 9.85, 14.807], [3.979, 2.442, 18.338], [4.774, 4.991, 18.646], [2.88, 0.239, 20.494], [6.498, 4.178, 18.765], [2.765, 0.009, 13.55], [2.96, 9.74, 16.875], [0.866, 5.34, 18.4]]}, "run_times": ["melt and quench of 2 cells with the learned potential PET-MAD, 64 runs (171 atoms): 2,318 to 5,538 s each on 4 vCPUs (AMD EPYC, Intel Xeon).", "r²SCAN relaxation, 128 runs (171 atoms): 137 to 704 s each on 16 vCPUs (AMD EPYC, Intel Xeon).", "HSE06 single point, 4 runs (171 atoms): 494 to 1,164 s each on 16 vCPUs (AMD EPYC, Intel Xeon)."]}